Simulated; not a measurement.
{"formula": "La5Au2O2", "space_group": "Fmmm", "property": "orbital make-up of the electronic states", "method": {"name": "r²SCAN+rVV10, with Löwdin's projections of the states", "program": "our DFT code", "known_error": "In our tests on 61 crystals, our DFT code and VASP agreed within 0.05 eV on a centre and 1 point on a share nine times in ten, but another choice of orbitals often changes a share by 10 to 60% of itself, and typically moves a centre by 0.1 eV, or by 0.3 for an early metal's d and 0.7 for a metal's p."}, "notes": ["Our DFT code projects the states on free atoms' orbitals, made orthogonal by Löwdin's method, and our own script averages over energy, so counts and shares are approximate.", "A shell's centre is the mean energy of the middle 80% of its filled states, over all its element's atoms, and its marks are the means around their 10% and 90% points. Its count includes its share of the bonds, so a formally empty shell has one too.", "What a shell has below the lowest energy that is counted, as in the 2s bands of N, O and F, is left out, so its count can be short.", "Energies are from the Fermi level, and states are counted down to −12 eV. A shell may have gaps between its marks, so its centre is a mean and needn't be a level. Weight in a distant band can pull a mark far out, and the centre too.", "Densities of states are of both spins, and are converged to about 5%, except beside narrow peaks and in dips. Those at the Fermi level are averaged over about 0.1 eV, so beside a steep edge they take in its tail.", "The rest of the states lies in shells that aren't named, such as most elements' outer s, or in no orbital, as between the atoms. Most metals' empty p shells aren't projected on, so their neighbours' counts and shares take in part of that weight.", "The d shell of La is wide enough to take in part of the neighbours' states, so its weight in the filled states and at the Fermi level can be too high.", "The f shell of La is empty in the free atom, so its count is mixed in from other states, and its weight in the filled states and at the Fermi level depends much on the projection.", "These states are calculated without spin–orbit coupling, which would split Au 5d."], "caution": "The crystal's structure or ground state is in some doubt; see the notes after the results.", "values": {"filled_shells": {"La 5d": {"electrons_per_atom": 2.0, "centre_eV": -2.22, "lower_mark_eV": -5.5, "upper_mark_eV": -0.2}, "La 4f": {"electrons_per_atom": 0.2, "centre_eV": -2.98, "lower_mark_eV": -5.4, "upper_mark_eV": -0.2}, "Au 5d": {"electrons_per_atom": 9.5, "centre_eV": -4.96, "lower_mark_eV": -5.3, "upper_mark_eV": -4.7}, "O 2p": {"electrons_per_atom": 4.7, "centre_eV": -5.22, "lower_mark_eV": -5.8, "upper_mark_eV": -4.4}}, "states_at_the_fermi_level_per_eV_per_atom": 0.57, "mean_states_per_eV_per_atom_in_ranges_from_the_fermi_level": {"−1.5 to 0 eV": 0.64, "−0.3 to 0 eV": 0.8, "0 to 0.3 eV": 0.53, "0 to 1.5 eV": 1.0}, "shares_at_the_fermi_level_percent": {"La 5d": 72, "La 4f": 7, "Au 5d": 3, "O 2p": 1, "the rest": 17}, "states_at_the_fermi_level_per_eV_per_atom_of_its_element": {"La 5d": 0.73, "La 4f": 0.074, "Au 5d": 0.071, "O 2p": 0.03}}, "structure": {"cell": {"a": 9.881, "b": 10.05, "c": 19.034}, "sites": [["La", "8f", 0.25, 0.25, 0.25], ["La", "8h", 0, 0.1831, 0], ["La", "8i", 0, 0, 0.2301], ["La", "16n", 0.2144, 0, 0.395], ["Au", "16m", 0, 0.2321, 0.3515], ["O", "8d", 0.25, 0, 0.25], ["O", "8g", 0.159, 0, 0]], "relaxed_in": "r²SCAN+rVV10", "starting_structure": "a calculated one from the Alexandria database"}, "ground_state": {"method": "r²SCAN+rVV10", "program": "our DFT code", "energy_above_hull_meV_per_atom": 39, "magnetic_order": "ferromagnetic", "kind_of_order_is_decided_in_this_method": false}, "notes_on_the_results": {"notes": ["Within 1.5 eV of the Fermi level the density of states, per eV and atom and averaged over about 0.1 eV, is highest (1.99) at the upper end of that range. Within 1.5 eV of the Fermi level it is lowest (0.27) at the lower end of that range.", "The remaining notes are on the crystal's structure and ground state.", "The magnetic order is undecided, since a rougher run with opposed spins, which are slight within the atomic spheres, ended near or below parallel spins and wasn't followed up. DFT often gives a metal weak moments that the real one lacks, so this one's may not be real."]}, "run_times": {"this_property": ["Our DFT code, r²SCAN+rVV10 single point with density of states, 2 runs (18 atoms, 6×6×6 k-mesh, 10×10×10 k-mesh for the density of states, spin-polarised): 3.7 to 4.1 min each on 16 vCPUs (AMD EPYC)."]}}